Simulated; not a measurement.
{"formula": "KClO4", "space_group": "Pnma", "property": "relaxed structure and ground state", "method": {"name": "revPBE+D3", "program": "dft", "in_general": "The crystal is relaxed with density functional theory in a plane-wave PAW code, using revPBE+D3, with spin. That is revPBE, a GGA functional, with the D3(BJ) correction for dispersion forces. DFT starts from a learned potential's guess (PET-MAD or PET-OMat) where that lies near the starting structure, and from the starting structure too where the guess goes far. A few collinear magnetic orders are tried wherever a moment survives, and the relaxation keeps the starting symmetry unless such an order lowers it. All this is at 0 K, for perfectly ordered crystals, without zero-point energy, spin–orbit coupling or a Hubbard U."}, "values": {"volume_Å3_per_atom": 15.92, "density_g_per_cm3": 2.41, "formation_energy_eV_per_atom": -0.667, "band_gap_eV": 5.78, "least_direct_gap_eV": 5.81, "magnetic_order": "none"}, "structure": {"cell": {"a": 8.969, "b": 5.772, "c": 7.379}, "sites": [["K", "4c", 0.1797, 0.25, 0.1634], ["Cl", "4c", 0.0692, 0.25, 0.6878], ["O", "4c", 0.1938, 0.25, 0.5589], ["O", "4c", 0.4269, 0.25, 0.9077], ["O", "8d", 0.0798, 0.0427, 0.804]], "relaxed_in": "revPBE+D3", "starting_structure": "a measured one from the Crystallography Open Database", "before_relaxation": {"space_group": "Pnma", "cell": {"a": 8.768, "b": 5.624, "c": 7.204}, "sites": [["K", "4c", 0.1804, 0.25, 0.1614], ["Cl", "4c", 0.0695, 0.25, 0.6884], ["O", "4c", 0.194, 0.25, 0.5571], ["O", "4c", 0.4254, 0.25, 0.9061], ["O", "8d", 0.0809, 0.0406, 0.8056]]}}, "measured": ["Measured at 120 K: a = 8.768 Å, b = 5.624 Å and c = 7.204 Å (Marabello et al., Acta Crystallographica A, 2004; COD 9011079). The relaxed volume is 7.5% larger. In the measured cell, the relaxed fractional coordinates put every atom within 0.02 Å of its measured place."], "notes_on_the_results": {"notes": ["Relaxed KClO₄: space group Pnma, 24 atoms in the primitive cell, 15.92 Å³ per atom, 2.41 g/cm³", "Neighbours: K has 10 O at 2.89 to 3.20 Å [2 more O at 3.53 Å]. Cl has 4 O (1 at 1.46, 1 at 1.47 and 2 at 1.48 Å). O1 has 1 Cl at 1.47 Å and 3 K (1 at 2.92 and 2 at 3.20 Å). O2 has 1 Cl at 1.46 Å and 1 K at 2.91 Å. O3 has 1 Cl at 1.48 Å and 3 K (1 at 2.89, 1 at 2.93 and 1 at 3.04 Å).", "Formation energy: −0.667 eV per atom, from bcc K (space group Im-3m), Cl₂ molecules and O₂ molecules.", "Magnetism: no moments survive from a start with parallel spins.", "Band gap (revPBE+D3): 5.78 eV, indirect, from a point near k = (0, 0, 0.33) to Γ. At their nearest, the two edges' k-points lie 0.28 Å⁻¹ apart. The least direct gap is 5.81 eV, at Γ. Here k is in the reciprocal axes of the conventional cell."]}, "run_times": {"this_calculation": ["revPBE+D3 single point, 2 runs (24 atoms): 14 s (120 k-points) and 74 s (24 k-points, spin-polarised) on 4 vCPUs.", "revPBE+D3 relaxation (24 atoms, 24 k-points, 7 steps): 18 s on 4 vCPUs (AMD EPYC).", "revPBE+D3 single point with band energies (24 atoms, 24 k-points, bands at 53 k-points): 11 s on 16 vCPUs (AMD EPYC).", "revPBE+D3 single point with band energies (24 atoms, 24 k-points, bands at 15 k-points): 18 s on 4 vCPUs (Intel Xeon).", "s-dftd3, D3 dispersion energies at several volumes (24 atoms): 1 s on 4 vCPUs (Intel Xeon).", "Together these used 11 vCPU-minutes."]}}